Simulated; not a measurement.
{"formula": "Mn3Pd5Sn2", "space_group": "R-3m", "property": "magnetic ground state among collinear orders", "method": {"name": "r²SCAN", "program": "dft", "known_error": "On metals of V to Ni other than oxides and halides in our tests, it told rightly whether a magnet has a net moment or is an antiferromagnet in 82 of 96, made strong magnets' net moments 14% too large on average, and gave moments to 13 of 22 that have no magnetic order. Its competing phases and elements may have used any of our builds. Put on one zero, their energies agreed within 0.13 meV per atom in nine of ten, but about one magnetic run in fifty ended in another state."}, "notes": ["The moments are spins alone, and a site's is that within a sphere whose radius is about 0.4 of its atom's shortest bond.", "A label such as Mn1 counts that element's sites, in the structure's order.", "The values with spin–orbit coupling rest on a further run, with no atom moved and the spins started along c. All the others leave it out.", "Moments that are too large can reverse the polarisation's sign, as they do in iron.", "In our tests r²SCAN made most magnetic metals' net moments too large, a few by over half. A weak moment can be several times too large, and even a large one may not be real."], "caution": "Some of these results are doubtful; see the notes after them.", "structure": {"cell": {"a": 4.493, "c": 55.123}, "sites": [["Mn", "3a", 0, 0, 0], ["Mn", "3b", 0, 0, 0.5], ["Mn", "6c", 0, 0, 0.0994], ["Mn", "6c", 0, 0, 0.3016], ["Pd", "6c", 0, 0, 0.049], ["Pd", "6c", 0, 0, 0.15], ["Pd", "6c", 0, 0, 0.2508], ["Pd", "6c", 0, 0, 0.3497], ["Pd", "6c", 0, 0, 0.4497], ["Sn", "6c", 0, 0, 0.2004], ["Sn", "6c", 0, 0, 0.3994]], "relaxed_in": "r²SCAN", "starting_structure": "a calculated one from the Materials Project"}, "values": {"magnetic_order": "ferrimagnetic", "kind_of_order_is_decided_in_this_method": true, "net_moment_μB_per_formula_unit": 8.62, "magnetisation_T": 0.63, "site_moments_μB": {"Mn1": -4.25, "Mn2": 4.18, "Mn3": 4.19, "Mn4": 4.16, "Pd1": 0.05, "Pd2": 0.08, "Pd3": 0.06, "Pd4": 0.03, "Pd5": 0.07, "Sn1": -0.04, "Sn2": -0.04}, "spin_polarisation_at_fermi_level_percent": -7, "with_spin_orbit": {"sizes_of_spin_moments_μB": {"Mn": {"from": 4.15, "to": 4.26}}, "net_spin_moment_μB_per_formula_unit": 8.54}, "without_it_on_the_same_k_points": {"sizes_of_spin_moments_μB": {"Mn": {"from": 4.15, "to": 4.26}}, "net_spin_moment_μB_per_formula_unit": 8.55}, "list_of_orders": [{"order": "the ground state's order (spins opposed in all of the Mn1–Mn4 pairs at 3.15 Å, none of the Mn3–Mn4 pairs at 4.52 Å and none of the Mn2–Mn3 pairs at 4.52 Å)", "energy_meV_per_magnetic_atom": -12.1}, {"order": "parallel spins", "energy_meV_per_magnetic_atom": 0}, {"order": "spins opposed in all of the Mn1–Mn4 pairs at 3.15 Å, none of the Mn3–Mn4 pairs at 4.52 Å and all of the Mn2–Mn3 pairs at 4.52 Å", "energy_meV_per_magnetic_atom": 0.1}]}, "ground_state": {"method": "r²SCAN", "program": "dft", "energy_above_hull_meV_per_atom": 17}, "notes_on_the_results": {"notes": ["By their coarse meshes of k-points, the list's energies can be several meV off.", "The polarisation is averaged over about 0.1 eV, and is negative since it favours the minority spin.", "Spins are opposed in all of the Mn1–Mn4 pairs at 3.13 Å and in none of the Mn4–Mn4 pairs at 4.35 Å.", "This is the lowest state found from 25 collinear starts. The list's distances and energies, per Mn, are from rougher runs with fewer k-points, on the structure relaxed from parallel spins. With the two compared states relaxed and with the full k-points, this state lies 12.8 meV per Mn below parallel spins. The list leaves out further states, from +1.9 up."]}}